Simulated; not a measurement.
{"formula": "In2Se3", "space_group": "P6_1", "property": "lattice thermal conductivity", "of": {"temperature_K": 300}, "method": {"name": "the phonons' Boltzmann equation with three-phonon, four-phonon and isotope scattering, and wave-like tunnelling between branches, on forces from r²SCAN+rVV10", "program": "The DFT code, phono3py 4.13 and FourPhonon 1.3, with our own scripts for the force constants", "known_error": "In our test of r²SCAN near 300 K on 44 crystals that are bonded in three dimensions, it lay typically 13% above single crystals' measured values and 50% above polycrystals', and one in ten was off by a factor of 2."}, "notes": ["The conductivity is a mean over directions, for the perfect lattice as it is at 0 K, whether or not that survives to this temperature.", "The force constants were fitted to the forces in 48 randomly displaced supercells, with Born charges found by perturbation theory with r²SCAN.", "The strongest bonds set the cubic forces' share, which says little of a loosely held atom.", "The carriers' medians are weighted by the heat that each mode carries, and that of the free path needn't be the product of the other two. These medians follow whichever modes still carry the heat, so more scattering can raise them.", "Branches are counted from the lowest at each wavevector.", "The phonons' mesh has 147 wavevectors, and a listed mode's share of the heat is that of all its equivalent wavevectors together. The modes nearest Γ also stand for the longer waves that the mesh misses, so their shares, and those of the lowest frequencies, depend on the mesh.", "Tunnelling between branches is in the conductivity, and is left out of the shares of the heat and of the medians.", "The grains' walls are taken to scatter every phonon.", "An element's sites are numbered in the order in which the structure lists them.", "Wavevectors q are in the reciprocal axes of the conventional cell.", "The remaining notes are on the crystal's structure and ground state.", "The gap in r²SCAN+rVV10 is typically 20 to 30% too narrow, by our tests."], "values": {"conductivity_W_per_m_K": 1.3, "conductivity_by_axis_W_per_m_K": {"a": 1.3, "b": 1.3, "c": 1.2}, "isotopically_pure_conductivity_W_per_m_K": 1.3, "conductivity_in_100_nm_grains_W_per_m_K": 0.76, "frequency_below_which_heat_is_carried_in_100_nm_grains_cm-1": {"50%": 24, "90%": 58}, "percent_of_heat_by_the_lowest_three_branches_in_100_nm_grains": 62, "lattice_thermal_diffusivity_mm2_per_s": 0.93, "isochoric_heat_capacity_MJ_per_m3_K": 1.38, "heat_carriers": {"median_free_path_nm": 67, "median_speed_km_per_s": 1.5, "median_lifetime_ps": 40, "percent_of_heat_capacity_that_carries_half_the_heat": 0.39}, "frequency_below_which_heat_is_carried_cm-1": {"50%": 21, "90%": 37}, "percent_of_heat_by_frequency_cm-1": {"0 to 10": 10, "10 to 20": 37, "20 to 30": 37, "30 to 40": 7, "40 to 50": 2, "50 to 60": 1, "60 to 70": 1, "over 70": 4}, "percent_of_heat_by_branch": {"1": 27, "2": 34, "3": 14, "4": 6, "5": 7, "6": 1, "7 to 90": 11}, "modes_that_carry_the_most_heat": [{"branch": 2, "at": "q = (1/7, 0, 0)", "equivalent_wavevectors": 6, "frequency_cm-1": 12, "speed_km_per_s": 1.5, "lifetime_ps": 140, "percent_of_heat": 11.4}, {"branch": 1, "at": "q = (1/7, 0, 0)", "equivalent_wavevectors": 6, "frequency_cm-1": 12, "speed_km_per_s": 1.6, "lifetime_ps": 110, "percent_of_heat": 9.5}, {"branch": 3, "at": "q = (1/7, 0, 0)", "equivalent_wavevectors": 6, "frequency_cm-1": 22, "speed_km_per_s": 2.6, "lifetime_ps": 36, "percent_of_heat": 8.0}, {"branch": 2, "at": "q = (1/7, 0, 1/3)", "equivalent_wavevectors": 12, "frequency_cm-1": 15, "speed_km_per_s": 1.5, "lifetime_ps": 55, "percent_of_heat": 7.1}, {"branch": 2, "at": "q = (0, 0, 1/3)", "equivalent_wavevectors": 2, "frequency_cm-1": 10, "speed_km_per_s": 1.6, "lifetime_ps": 270, "percent_of_heat": 6.6}, {"branch": 5, "at": "q = (1/7, 0, 1/3)", "equivalent_wavevectors": 12, "frequency_cm-1": 27, "speed_km_per_s": 2.2, "lifetime_ps": 24, "percent_of_heat": 6.5}, {"branch": 1, "at": "q = (1/7, 0, 1/3)", "equivalent_wavevectors": 12, "frequency_cm-1": 15, "speed_km_per_s": 1.5, "lifetime_ps": 46, "percent_of_heat": 5.7}, {"branch": 1, "at": "q = (0, 0, 1/3)", "equivalent_wavevectors": 2, "frequency_cm-1": 9, "speed_km_per_s": 1.5, "lifetime_ps": 150, "percent_of_heat": 3.3}], "heat_capacity_weighted_anharmonic_linewidth_percent_of_frequency": 3.0, "cubic_forces_at_classical_thermal_displacements_percent_of_harmonic": 20, "four_phonon_percent_of_heat_carrying_phonons_scattering": 8, "tunnelling_percent_of_conductivity": 12}, "measured": ["Measured on In2Se3 (α1, hexagonal): thermal conductivity 1.05 W/(m K) (300 K, lattice part).", "Measured on In2Se3 (β, R-3m): thermal conductivity 4 W/(m K) (in the basal plane, 5 nm thick layer, micro-Raman with FEA).", "Measured on In2Se3 (α): thermal conductivity 1.05 W/(m K) (300 K).", "Measured on In2Se3 (β, R-3m): thermal conductivity 60 W/(m K) (in the basal plane, 35 nm thick layer, micro-Raman with FEA)."], "structure": {"cell": {"a": 7.192, "c": 19.346}, "sites": [["In", "6a", 0.0096, 0.3109, 0], ["In", "6a", 0.0167, 0.6717, 0.1389], ["Se", "6a", 0.0305, 0.6643, 0.3514], ["Se", "6a", 0.0418, 0.6946, 0.0029], ["Se", "6a", 0.0748, 0.346, 0.1462]], "relaxed_in": "r²SCAN+rVV10", "starting_structure": "a measured one from the Crystallography Open Database"}, "ground_state": {"method": "r²SCAN+rVV10", "program": "dft", "energy_above_hull_meV_per_atom": 0, "magnetic_order": "none"}, "notes_on_the_results": {"notes": ["The conductivity would be 8% higher without four-phonon scattering, and unchanged in the relaxation-time approximation.", "Our own correction for the longest sound waves, which phono3py's mesh samples poorly, gives 21% of the conductivity.", "Tunnelling isn't calculated again for the mean values without four-phonon scattering, with one isotope of each element and in grains, but is held at 0.15 W/(m K).", "By the fitted force constants, the lowest optical mode at Γ is 23 cm⁻¹, moving the atoms mostly perpendicular to c, with 54% of its kinetic energy on Se (22% on Se1 and 18% on Se3) and 46% on In (25% on In2 and 21% on In1); and the lowest mode of the waves that double the cell, at A, is 13 cm⁻¹, moving the atoms mostly perpendicular to c, with 52% of its kinetic energy on Se (19% on Se1 and 17% on Se3) and 48% on In (24% on In1 and 24% on In2). Under 40 cm⁻¹ the fit can be off by tens of cm⁻¹, and can hide a weak instability.", "A separate calculation of its harmonic spectrum, by frozen waves, found no imaginary mode at its own wavevectors."]}, "run_times": {"this_property": ["Drawing of randomly displaced supercells: 3 s on 4 vCPUs (Intel Xeon).", "r²SCAN+rVV10 single point, 52 runs: from 26 s (90 atoms, 3 k-points) to 2.9 min (150 atoms, 2×2×2 k-mesh) on 16 vCPUs (AMD EPYC), summing to 59 min.", "r²SCAN DFPT permittivity and Born charges with their ground state (30 atoms, 32 k-points, further k-points of its own for the field's response): 3.5 min on 16 vCPUs (AMD EPYC).", "phono3py and FourPhonon, phonon Boltzmann transport with three-phonon scattering and randomly sampled four-phonon processes, after a fit of force constants to given forces (30 atoms, 147 three-phonon q-points): 7.2 min on 16 vCPUs (Intel Xeon).", "Together these used 19 vCPU-hours."]}}